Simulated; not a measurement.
{"formula": "YFe2AlC", "space_group": "Cmcm", "property": "electric field gradients and quadrupole couplings", "method": {"name": "r²SCAN", "program": "dft", "known_error": "In our tests on 74 crystals, none a known magnet or with a U, 83 quadrupole couplings lay typically 10% from the measured ones, but small ones can be far off, and in four salts with nearly degenerate d orbitals Fe's Mössbauer splittings were mostly 1.6 to 3 times too large."}, "notes": ["The gradients are for atoms at rest. Vzz is the tensor's principal value of largest size. A coupling is the size of eQVzz/h, for the isotope's tabulated quadrupole moment Q (Stone, IAEA, INDC(NDS)-0833, 2021).", "The gradients are those of the magnetic state, whose order, uneven filling of the orbitals or slight distortion can give a site a gradient or an asymmetry that the structure's symmetry forbids. Where it makes a site's atoms differ, the largest is given. An NQR line leaves out the hyperfine field of that order, which would split it.", "The remaining notes are on the crystal's structure and ground state.", "r²SCAN puts the magnetic metals Cr, Fe and Co too low in energy beside many of their compounds, so one that has been made can seem unstable, most of all where that element is among its competing phases.", "r²SCAN can give a metal moments that are too large, or that the real one lacks, and can choose the wrong order."], "caution": "Some of these results are doubtful; see the notes after them.", "structure": {"cell": {"a": 3.602, "b": 10.886, "c": 7.322}, "sites": [["Y", "4c", 0, 0.462, 0.25], ["Fe", "8f", 0, 0.1639, 0.0508], ["Al", "4c", 0, 0.7355, 0.25], ["C", "4a", 0, 0, 0]], "relaxed_in": "r²SCAN", "starting_structure": "a calculated one from the Alexandria database"}, "values": {"sites": {"Y": {"Vzz_1e21_V_per_m2": 4.53, "asymmetry": 0.0}, "Fe": {"Vzz_1e21_V_per_m2": 3.52, "asymmetry": 0.78}, "Al": {"Vzz_1e21_V_per_m2": -2.29, "asymmetry": 0.83, "Vzz_axis": "along c", "isotope": "27Al", "quadrupole_coupling_size_MHz": 8.12, "highest_NQR_line_MHz": 2.21}, "C": {"Vzz_1e21_V_per_m2": -2.39, "asymmetry": 0.16}}}, "ground_state": {"method": "r²SCAN", "program": "dft", "energy_above_hull_meV_per_atom": 97, "magnetic_order": "antiferromagnetic"}, "notes_on_the_results": {"notes": ["By Löwdin's projections, Al's p orbital along the axis of Vzz holds 0.94 electrons, and the two across it 0.83 each on average. These counts move charge from anions to cations, so they compare only between sites with like neighbours, and to about 0.03 electron. In our tests an imbalance of under 0.2 electron followed the gradient poorly.", "At Y, Fe and C, a coarser mesh of k-points may change the gradient by up to a quarter, or by 0.04 × 10²¹ V/m² where it is small.", "Where the asymmetry is near 1, Vzz's sign and axis say little."]}, "run_times": {"this_property": ["r²SCAN single point with electric field gradients, 2 runs (20 atoms, spin-polarised): 43 s (300 k-points) and 1.8 min (700 k-points) on 16 vCPUs (AMD EPYC).", "r²SCAN single point (20 atoms, 300 k-points, spin-polarised): 79 s on 16 vCPUs (Intel Xeon).", "Together these used 61 vCPU-minutes."]}}